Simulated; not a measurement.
{"fragment": "CH3CHI", "formula": "C2H4I", "covered_by": "PhEt*, 2 in the cell, or 1.3 a nm²", "abbreviations": {"PhEt": "ethylbenzene, C8H10"}, "face": "Ru(0001)", "about": "Part of a network of reactions for the thermal atomic layer deposition of Ru on itself. The slab was cut from the crystal at rev-vdW-DF2's lattice (a = 2.711, c = 4.276 Å), and is 6.4 Å thick, with its lowest 50% of atoms held. In rev-vdW-DF2's tests of this slab with Cl, CO and an adatom, a finer k-mesh than the energies' moved an energy of adsorption by up to 0.01 eV (0.5%), a wider cell (where the site was the same) by 0.01 eV (0.6%), and more held layers by 0.07 eV (3.3%), where the percentages are of those energies' mean size.", "method": "Plane-wave PAW DFT in our DFT code. rev-vdW-DF2 made the structures and vibrations, from starts that learned potentials proposed, and r²SCAN+rVV10, optB88-vdW and RPBE are single points on those structures. optB88-vdW is close kin to rev-vdW-DF2, so their agreement shows little. RPBE has no dispersion, so it binds large fragments too weakly, to the slab and to each other. A star marks what is adsorbed. Energies are electronic, with no zero-point energy unless they say so. PET-MAD ran with D3 dispersion. The slab is Ru100, with its lowest 50 atoms held, in a cell of 1.59 nm² by 25 Å, with a dipole correction. Its k-mesh is 2×2 shifted for structures and 3×3 shifted for energies, which are extrapolated from a Gaussian smearing of 0.2 eV. Each energy had a search for lower electronic states. rev-vdW-DF2's also tested for a magnet, and the other methods have spin only where it found one. In a bond or a structure the slab's atoms are marked (s) and the layer's (l), and z is from the slab's highest atom under the layer alone. Atoms count as bonded within 1.22 times the sum of their covalent radii plus 0.1 Å, and hollows of different stacking aren't told apart. Wavenumbers are with the slab held still, so by the reduced mass the stretch of a bond to one of its atoms is too low, by up to about half where that atom is much the lighter. The layer is held still too, so the stretch of a heavy atom's bond to one of its light atoms can be several times too low. The layer's copies are spectators, and whatever the equation names is added to them. Every structure has that same count, which stay whole on the slab but are arranged anew, and its energy is taken against the layer alone, as its own search arranged it, which needn't be the lowest way. What is added can squeeze the spectators into the rest of a small cell, which can cost more than on a wide face at this coverage. Only a metal atom that is added, bare or in a complex, may bond to spectators, and not if one of its ligands is their like. Any other bond to one counts as another species, and so as another step. Whether such a layer would form, or last at a process's temperature, isn't tested here.", "the_layer_alone_in_rev-vdW-DF2": {"copies_by_their_bonds": {"C to 1 Ru (×5)": 2}}, "known_errors": ["Against 9 binding energies of H, O and small molecules on Ru, Rh and Ir, derived from measurements, the mean absolute error was 0.33 eV (29% of the mean size) in rev-vdW-DF2, 0.49 (43%) in r²SCAN+rVV10, 0.33 (29%) in optB88-vdW and 0.29 (25%) in RPBE. In rev-vdW-DF2, all of them were too strong. RPBE's error is mostly that of NH₃ and two alkanes, which it binds too weakly or not at all. In rev-vdW-DF2, 7 differences between them of over 0.2 eV (0.61 on average) were 25% off, and 100% had the right sign. So rev-vdW-DF2 missed our pass mark (0.2 eV and 25%, with differences under 50% off and 85% right in sign). Trends between faces are barely tested. No measured case had a halogen, a precursor or a large ligand, or was on Mo or a compound.", "That check is of clean faces. Among spectators only two values were checked, water's binding among O on Ru and CO's barrier to burning among O on Rh (with 0.44 of a layer, against the measured 0.5), and the mean absolute error was 0.18 eV (20% of the mean size) in rev-vdW-DF2, 0.33 (37%) in r²SCAN+rVV10, 0.18 (21%) in optB88-vdW and 0.27 (30%) in RPBE. These are too few for a pass.", "A lower arrangement may exist. A fragment that is no step's reactant has seldom had such a start.", "Of 161 random states and tops on covered faces, a search twice as long from another seed found one lower by over 0.1 eV for 29 (18%), by 1.12 eV at most, and only a higher one for 25. It found one for 1 of the 2 that had none.", "In 14 random cases with no spin in the narrower cells, VASP's r²SCAN+rVV10 gave the saddles' heights over their two ends within 0.008 eV of this program's on average (1.0% of their mean size), and 0.04 eV at worst."], "search": "The learned potential PET-MAD relaxed 73 starts, and then 32 changes to the lowest. Some were set aside, as it broke up (38 starts); it bonded to a spectator (3 starts); a spectator broke up (1 start). Another learned potential relaxed the lowest again. DFT relaxed 4 of the proposed structures.", "reaction": "2 CH4(g) + HI(g) → CH3CHI* + 2.5 H2(g)", "its_energy_eV": {"covered": {"rev-vdW-DF2": 1.96, "r²SCAN+rVV10": 2.05, "optB88-vdW": 1.92, "RPBE": 3.4, "range": "1.48 eV, 63% of their mean size (0.13 eV without RPBE)", "signs": "agree"}, "clean": {"rev-vdW-DF2": 1.88, "r²SCAN+rVV10": 1.93, "optB88-vdW": 2.0, "RPBE": 3.33}}, "rise_from_the_clean_face_eV": {"rev-vdW-DF2": 0.08, "r²SCAN+rVV10": 0.12, "optB88-vdW": -0.08, "RPBE": 0.07, "range": "0.20 eV, of values near zero (0.20 eV without RPBE)", "signs": "differ"}, "in_rev-vdW-DF2": {"bonded": "H to 1 Ru; I to 2 Ru", "bonded_on_the_clean_face": "C to 1 Ru; H to 1 Ru (×2); I to 3 Ru", "bonds_to_the_slab_Å": {"H2–Ru(s)": [1.97], "I7–Ru(s)": [2.69, 3.01]}, "own_bonds_Å": {"C1–H2": 1.22, "C1–H3": 1.1, "C1–H4": 1.1, "C1–C5": 1.44, "C5–H6": 1.1, "C5–I7": 2.15}, "bader_charge_e": -0.11, "bader_charges_e": {"C1": -0.0, "H2": -0.03, "H3": 0.03, "H4": 0.03, "C5": -0.32, "H6": 0.02, "I7": 0.16}, "work_function_eV": {"the_layer_alone": 3.92, "with_it": 3.93}, "wavenumbers_cm-1": "44 49 88 104 162 195 278 383 412 593 871 925 1053 1151 1157 1275 1388 1780 2944 3002 3025", "to_the_nearest_spectators_Å": ["I7–H(l) 3.09", "I7–H(l) 3.09"], "structure_Å": "C1 0.00 0.00 3.01; H2 0.37 0.36 1.90; H3 0.94 0.00 3.58; H4 -0.33 -1.03 2.81; C5 -0.99 0.87 3.58; H6 -0.71 1.87 3.94; I7 -2.80 0.99 2.42; Ru(s) 0.51 0.16 -0.05; Ru(s) -2.23 0.13 -0.06; Ru(s) -3.58 2.49 -0.07; H(l) -0.78 3.32 2.37; H(l) -5.71 2.03 2.56"}, "notes": ["Some of the clean face's values are from a cell of another width."], "doubts": ["Some of these results are doubtful; see the notes after them."], "notes_on_the_results": {"doubts": ["In rev-vdW-DF2 1 of 4 starts of CH3CHI* didn't stay as they were. The lowest of those became CH3CH* + I*, 2.50 eV below the given state, which may be short-lived.", "In rev-vdW-DF2 1 of 3 starts of CH3CHI* on the clean face didn't stay as they were. The lowest of those became CH3CH* + I*, 3.35 eV below the given state, which may be short-lived."]}, "run_times": ["a search for a fragment's layers with the learned potential PET-MAD (208 atoms): 3,954 s on 16 vCPUs (AMD EPYC).", "anneals by molecular dynamics, and relaxations with a learned potential, and not DFT (136 atoms): 114 s on one shared H100.", "relaxations with a learned potential, and not DFT, 2 runs (136 to 143 atoms): 2 s each on one shared H100.", "rev-vdW-DF2 relaxation of a slab in our DFT code, 8 runs (136 to 143 atoms): 252 to 1,612 s each on 16 vCPUs (AMD EPYC, Intel Xeon).", "rev-vdW-DF2 single point on a slab in our DFT code, with a search for lower electronic states, 4 runs (136 to 143 atoms): 80 to 1,609 s each on 16 vCPUs (AMD EPYC, Intel Xeon).", "a search for a fragment's poses with the learned potential PET-MAD (107 atoms): 808 s on 16 vCPUs (AMD EPYC).", "a search for a fragment's poses among spectators with the learned potential PET-MAD (143 atoms): 1,034 s on 16 vCPUs (AMD EPYC).", "r²SCAN+rVV10 single point on a slab in our DFT code, with a search for lower electronic states, 2 runs (136 to 143 atoms): 389 to 437 s each on 16 vCPUs (AMD EPYC).", "optB88-vdW single point on a slab in our DFT code, with a search for lower electronic states, 2 runs (136 to 143 atoms): 116 to 120 s each on 16 vCPUs (AMD EPYC).", "RPBE single point on a slab in our DFT code, with a search for lower electronic states, 2 runs (136 to 143 atoms): 101 to 109 s each on 16 vCPUs (AMD EPYC).", "rev-vdW-DF2 force constants of an adsorbate by finite differences in our DFT code, 2 runs (143 atoms): 869 to 984 s each on 16 vCPUs (AMD EPYC, Intel Xeon)."]}